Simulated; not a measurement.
{"formula": "ScSe", "space_group": "Fm-3m", "property": "barrier to an atom's migration", "of": {"atom": "Se", "mechanism": "vacancy", "path": "the easiest"}, "method": {"name": "r²SCAN in a supercell, on paths from nudged elastic bands in the learned potential PET-MAD", "program": "The DFT code, with UPET 0.3.1 and ASE 3.30 for the paths"}, "notes": ["The barrier is the least energy, above the lowest form of one isolated vacancy, at which the hops that were found join into an endless path. The energy to make the vacancy, its binding to other defects, and zero-point motion are left out.", "The supercell has 54 atoms and repeats every 11.6 Å, with the crystal's lattice held. The vacancy is neutral, since the crystal is a metal.", "The potential's own figures and the size corrections come from structures that the learned potential PET-MAD relaxed and DFT didn't. The potential was trained on r²SCAN.", "Each energy has its own size correction, for the strain between the defect and its periodic copies, which the potential finds in a cell of 324 atoms.", "Fixed settings of the search for hops, unless a run says otherwise: BFGS relaxes the defect's forms to 0.015 eV/Å or for 150 steps, whichever comes first. Each hop is first relaxed halfway along, in up to 5 of the roomiest ways past the atoms in between. Only hops that may bear on a barrier, and a few more, get a band, by one of those ways. Another way gets one only if its middle lies below that band's top, so a lower way can be missed. A band starts with 5 to 9 images between its ends, and has springs of 1 eV/Å² and the improved tangent. FIRE moves it to 0.3 eV/Å or for 25 steps, and then, with its top image climbing and looser limits for the others, to 0.04 eV/Å or for 80 steps. A band that passes a resting place is split there. A top image that hasn't settled is then moved on its own, by BFGS. A hop is given up if its ends relax to other places, if over 0.12 eV/Å is left on its top image, or if an atom jumps over 2.2 Å between images. In a larger cell BFGS relaxes each form and saddle to 0.01 eV/Å or for 110 steps, with a saddle kept from moving along its band. Any band still running 120 minutes into the search is stopped, and so is any relaxation at 180 minutes.", "Fixed settings of DFT's correction of a hop: it takes up to 10 quasi-Newton steps, which start from the potential's force constants and move no atom over 0.2 Å. They end once the next is predicted to change the energy by under 0.02 eV, or 0.06 after the last that is allowed, and that change is added. A saddle whose first forces reach 0.15 eV/Å (rms) is also tested by a step off it, if any step is left.", "The remaining notes are on the crystal's structure and ground state.", "A real form can lie above another if it is made at high pressure or temperature. DFT can also misrank two forms, as r²SCAN puts rutile above anatase, and hcp Co above bcc."], "caution": "Some of these results are doubtful; see the notes after them.", "values": {"barrier_eV": 1.39, "path_crosses_the_crystal": "in all three directions", "hops_calculated_in_DFT": [{"between": "two Se sites", "length_Å": 3.86, "direction": "along ⟨110⟩", "saddle_above_the_lowest_form_eV": 1.39}], "neighbours_of_the_moving_atom": {"at_the_limiting_saddle": "6 Sc at 2.46 to 2.69 Å and 4 Se at 3.40 Å", "nearest_other_atom_there": "Sc at 4.28 Å", "nearest_Sc_there_had_they_not_moved": "1.93 to 3.36 Å", "nearest_Sc_when_it_is_on_its_lattice_site": "6 at 2.73 Å"}, "size_correction_in_the_barrier_eV": -0.06, "by_the_learned_potential_alone": {"barrier_eV": 1.76, "energies_along_the_limiting_hop_without_size_correction_eV": [0.0, 0.21, 1.11, 1.75, 1.82, 1.75, 1.06, 0.22, 0.0], "limiting_hop_bows_by_Å": 0.0}}, "structure": {"cell": {"a": 5.46}, "sites": [["Sc", "4a", 0, 0, 0], ["Se", "4b", 0.5, 0.5, 0.5]], "relaxed_in": "r²SCAN", "starting_structure": "a measured one from the Crystallography Open Database"}, "ground_state": {"method": "r²SCAN", "program": "dft", "energy_above_hull_meV_per_atom": 33, "magnetic_order": "none"}, "notes_on_the_results": {"notes": ["On the potential's vacancy and saddle, r²SCAN found forces of 0.08 eV/Å (rms). Relaxing them in r²SCAN moved atoms by up to 0.09 Å. That took 1 step for the vacancy and 1 step for the saddle.", "In the supercell the potential has 1.82 eV for the saddle that limits its own easiest path, and on the same structures, with no atom moved, a second potential, PET-OMat, has 1.20 eV.", "The search follows a limited number of forms and hops, and can miss a lower path. Of 2 candidate hops, 1 was followed to a saddle.", "The remaining notes are on the crystal's structure and ground state.", "The crystal lies 33 meV per atom above another structure of this formula, one built by analogy with a form of ScTe, in space group P6_3/mmc."]}, "run_times": {"this_property": ["The learned potential PET-MAD, relaxations and nudged elastic bands for a vacancy's hops, then single points of the smaller cell in PET-OMat (53 atoms, at least 1 path, minima and saddles relaxed again with 323 atoms): 53 s on 16 vCPUs (Intel Xeon).", "The learned potential PET-MAD, finite-difference Hessian to precondition DFT's steps, 2 runs (53 atoms): 31 to 48 s each on 4 vCPUs (AMD EPYC).", "r²SCAN single point, 4 runs (53 atoms, 4×4×4 k-mesh): 25 to 87 s each on 16 vCPUs (AMD EPYC), summing to 3.3 min.", "Together these used 72 vCPU-minutes."]}}